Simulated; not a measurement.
{"formula": "SrCa2F6", "space_group": "I4/mmm", "property": "elastic stiffness", "method": {"name": "r²SCAN, from the stresses under strains of about 1% with the atoms relaxed, at 0 K", "program": "dft", "known_error": "In our tests of r²SCAN on semiconductors and insulators without moments, the bulk modulus was typically 6% from the measured one (167 crystals), and the shear modulus 4%, mostly too high (57)."}, "notes": ["The constants are the independent ones, in Voigt's notation, with x along a and y in the plane of a and b.", "The first three moduli are a polycrystal's, as Hill's means of Reuss's and Voigt's bounds, and they give the sound speeds and the Debye temperature. The hydrostatic bulk modulus is a single crystal's, in the limit of zero pressure. The minimum conductivity is Cahill's estimate of what vibrations alone would carry in the same solid fully disordered, at high temperature, and isn't the crystal's.", "An elastically stable crystal can still have unstable vibrations.", "The remaining notes are on the crystal's structure and ground state.", "The gap of a halide in r²SCAN is typically 25 to 35% too narrow, by our tests."], "structure": {"cell": {"a": 3.922, "c": 16.75}, "sites": [["Sr", "2a", 0, 0, 0], ["Ca", "4e", 0, 0, 0.3301], ["F", "4d", 0, 0.5, 0.25], ["F", "8g", 0, 0.5, 0.0893]], "relaxed_in": "r²SCAN", "starting_structure": "a calculated one from the Alexandria database"}, "values": {"bulk_modulus_GPa": 83.8, "shear_modulus_GPa": 39.9, "young_modulus_GPa": 103, "poisson_ratio": 0.29, "elastically_stable": true, "elastic_constants_GPa": {"C11": 133, "C12": 67.1, "C13": 49.0, "C33": 159, "C44": 32.9, "C66": 52.8}, "density_g_per_cm3": 3.63, "hydrostatic_bulk_modulus_GPa": 83.8, "bulk_modulus_bounds_GPa": [83.8, 83.8], "shear_modulus_bounds_GPa": [38.8, 41.0], "universal_anisotropy_index": 0.28, "bulk_over_shear_modulus": 2.1, "young_moduli_along_x_y_z_GPa": [94.6, 94.6, 135], "linear_compressibilities_along_x_y_z_per_TPa": [4.08, 4.08, 3.79], "longitudinal_sound_speed_km_per_s": 6.14, "transverse_sound_speed_km_per_s": 3.31, "mean_sound_speed_km_per_s": 3.7, "debye_temperature_K": 454, "minimum_lattice_thermal_conductivity_W_per_m_K": 1.2}, "ground_state": {"method": "r²SCAN", "program": "dft", "energy_above_hull_meV_per_atom": 14, "magnetic_order": "none"}, "run_times": {"this_property": ["r²SCAN relaxation in a fixed cell for the elastic constants, 2 runs (9 atoms, 144 k-points, 4 steps): 15 to 16 s each on 16 vCPUs (Intel Xeon).", "r²SCAN relaxation in a fixed cell for the elastic constants, 2 runs (9 atoms, 144 k-points): 12 s (2 steps) and 23 s (3 steps) on 4 vCPUs (Intel Xeon).", "Together these used 11 vCPU-minutes."]}}